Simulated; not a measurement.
{"formula": "BaPr2ZnO5", "space_group": "I4/mcm", "property": "orbital make-up of the electronic states", "method": {"name": "r²SCAN, with Löwdin's projections of the states", "program": "our DFT code", "known_error": "In our tests on 61 crystals, our DFT code and VASP agreed within 0.05 eV on a centre and 1 point on a share nine times in ten, but another choice of orbitals often changes a share by 10 to 60% of itself, and typically moves a centre by 0.1 eV, or by 0.3 for an early metal's d and 0.7 for a metal's p."}, "notes": ["Our DFT code projects the states on free atoms' orbitals, made orthogonal by Löwdin's method, and our own script averages over energy, so counts and shares are approximate.", "A shell's centre is the mean energy of the middle 80% of its filled states, over all its element's atoms, and its marks are the means around their 10% and 90% points. Its count includes its share of the bonds, so a formally empty shell has one too.", "What a shell has below the lowest energy that is counted, as in the 2s bands of N, O and F, is left out, so its count can be short.", "In our tests against measurement (in arXiv:1505.05245 and arXiv:2007.11150), r²SCAN put the d states of Zn and Cd 1.6 to 3.2 eV too high.", "Energies are from the valence-band top, and states are counted down to −12 eV, or −17 for Ba 5p and Zn 3d. A shell may have gaps between its marks, so its centre is a mean and needn't be a level. Weight in a distant band can pull a mark far out, and the centre too.", "The shares of the highest filled and the lowest empty state are means over any states that are degenerate with them. Those within 0.3 eV can differ, since a flatter band nearby can outweigh that state.", "The rest of the states lies in shells that aren't named, such as most elements' outer s, or in no orbital, as between the atoms. Most metals' empty p shells aren't projected on, so their neighbours' counts and shares take in part of that weight.", "The empty d shell of Ba is projected on for the shares, and not for the counts.", "The d shells of Ba and Pr are wide enough to take in part of the neighbours' states, so their weight in the filled states can be too high.", "These states are calculated without spin–orbit coupling, which would split Ba 5p.", "The remaining notes are on the crystal's structure and ground state.", "Pr is calculated as trivalent, with its 4f electrons held in the core, so their moment and levels are left out. Its PAW file is pslibrary's, regenerated with an added f projector that was set by agreement with VASP.", "Pr's filled 4f level can really lie above the anions' bands, and narrow the gap greatly.", "The gap in r²SCAN is usually too narrow, unless a real 4f level lies inside it."], "structure": {"cell": {"a": 6.831, "c": 11.589}, "sites": [["Ba", "4a", 0, 0, 0.25], ["Pr", "8h", 0.1724, 0.6724, 0], ["Zn", "4b", 0, 0.5, 0.25], ["O", "4c", 0, 0, 0], ["O", "16l", 0.144, 0.644, 0.3677]], "relaxed_in": "r²SCAN", "starting_structure": "a calculated one from the Open Quantum Materials Database"}, "values": {"filled_shells": {"Ba 5p": {"electrons_per_atom": 5.9, "centre_eV": -11.12, "lower_mark_eV": -11.2, "upper_mark_eV": -10.5}, "Pr 5d": {"electrons_per_atom": 1.3, "centre_eV": -2.36, "lower_mark_eV": -4.4, "upper_mark_eV": -1.1}, "Zn 3d": {"electrons_per_atom": 9.9, "centre_eV": -4.93, "lower_mark_eV": -5.3, "upper_mark_eV": -2.3}, "O 2p": {"electrons_per_atom": 5.1, "centre_eV": -1.77, "lower_mark_eV": -3.9, "upper_mark_eV": -0.5}}, "shares_within_0.3_eV_of_the_valence_band_top_percent": {"O 2p": 88, "Zn 3d": 7, "Pr 5d": 1, "the rest": 3}, "shares_within_0.3_eV_of_the_conduction_band_bottom_percent": {"Pr 5d": 73, "Ba 5d": 14, "O 2p": 6, "the rest": 7}, "shares_of_the_highest_filled_state_percent": {"O 2p": 91, "Zn 3d": 6, "the rest": 3}, "shares_of_the_lowest_empty_state_percent": {"Pr 5d": 74, "Ba 5d": 15, "O 2p": 3, "the rest": 8}}, "ground_state": {"method": "r²SCAN", "program": "our DFT code", "energy_above_hull_meV_per_atom": 0, "magnetic_order_without_4f_moments": "none"}, "notes_on_the_results": {"notes": ["The highest energy at which Ba 5p holds most of the states is −10.80 eV, and the next band begins 5.45 eV above that."]}, "run_times": {"this_property": ["Our DFT code, r²SCAN single point with density of states, 2 runs (18 atoms, 5×5×5 k-mesh, 10×10×10 k-mesh for the density of states): 26 s each on 16 vCPUs (AMD EPYC).", "Of these, the runs added for the analysis of the shells (methods run: r²SCAN) used 6.9 vCPU-minutes.", "Of these, the runs added for the analysis of the band edges (methods run: r²SCAN) used 6.9 vCPU-minutes.", "A calculation may also rest on runs that weren't added for it."]}}